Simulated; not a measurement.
{"formula": "Y3AlVS7", "space_group": "P6_3", "property": "refractive index and optical absorption", "method": {"name": "r²SCAN by independent particles, moved to HSE06's gap, without excitons, local fields, phonons or spin–orbit coupling", "program": "dft", "known_error": "We have no test on magnets, and in our tests on 54 other crystals with direct gaps over 1.2 eV, it missed the refractive index measured below the gap by 3% on average."}, "notes": ["In a magnet one shift for all transitions is crude, and those within an ion's own shell, which colour many such crystals, are missing.", "HSE06 can open a false gap in a magnetic chalcogenide, pnictide or intermetallic compound of V, Cr, Fe, Co or Ni that is really a metal, or make a real gap far too wide: in one of our tests three times the measured one.", "The onsets share the error of HSE06's gap. In our tests on 44 magnetic insulators of 3d metals, HSE06 missed the measured gap, mostly an edge of absorption, by 0.7 eV on average, and was usually too wide.", "Coordinates of k are in the reciprocal axes of the conventional cell.", "The remaining notes are on the crystal's structure and ground state.", "r²SCAN can choose the wrong magnetic order, or give one to a crystal that really has none."], "caution": "The crystal's structure or ground state is in some doubt; see the notes after the results.", "structure": {"cell": {"a": 9.629, "c": 6.156}, "sites": [["Y", "6c", 0.1535, 0.3789, 0], ["Al", "2b", "1/3", "2/3", 0.4254], ["V", "2a", 0, 0, 0.3406], ["S", "2b", "1/3", "2/3", 0.788], ["S", "6c", 0.0919, 0.5712, 0.2707], ["S", "6c", 0.1029, 0.2365, 0.5932]], "relaxed_in": "r²SCAN", "starting_structure": "a guess, made by putting other elements into another crystal's structure, and relaxing or resizing it with learned potentials"}, "values": {"refractive_index_at_long_wavelengths": 2.48, "electronic_permittivity": 6.16, "refractive_index_at_589_nm": 2.62, "refractive_index_at_589_nm_by_polarisation": {"across c": 2.61, "along c": 2.66}, "birefringence_at_long_wavelengths": 0.033, "birefringence_at_589_nm": 0.056, "abbe_number": null, "onset_of_direct_absorption_at_1_per_μm_eV": 2.85, "onset_above_band_gap_eV": 0.42, "onset_of_direct_absorption_at_10_per_μm_eV": 3.01, "direct_absorption_at_589_nm_per_μm": 0, "efficiency_of_an_ideal_solar_cell_0.5_μm_thick_by_direct_absorption_percent": 7.5}, "ground_state": {"method": "r²SCAN", "program": "dft", "energy_above_hull_meV_per_atom": 0, "magnetic_order": "antiferromagnetic"}, "notes_on_the_results": {"notes": ["Every transition is moved up by 1.01 eV, which makes the least direct gap 2.44 eV, as in HSE06. That is also its band gap, to within 0.02 eV.", "The transition across r²SCAN's least direct gap, at a point near k = (0.31, 0.35, 0.46), is forbidden or nearly so: its Kane energy 2|p|²/m is under 0.01 eV. The first transition at that point whose mean Kane energy is 1 eV or more lies 2.98 eV higher.", "Direct absorption that is under 1 per μm, but can still matter in a thick piece, begins at the least direct gap of 2.44 eV.", "The polarisations' onsets lie close together: their spread, from where one reaches 1 per μm to where all do, is 0.01 eV.", "Up to 9 eV, the mean ε₂, smoothed, has a peak of 10 at 7.0 eV.", "The mean index rises by 0.1469 from 656 to 486 nm, for an Abbe number of 11.1, which doesn't count, since the crystal absorbs at or near those wavelengths.", "Sunlight (AM1.5G) offers 7.1 mA/cm² above the band gap of 2.43 eV, of which a film 500 nm thick on a mirror, with no reflection at its front, absorbs 3.9. With only the radiative loss of a perfect absorber with that gap, a film's efficiency would be 7.5%.", "The remaining notes are on the crystal's structure and ground state.", "Without a U, the gap in r²SCAN of a compound with moments on an open d shell can be several times too narrow."]}, "run_times": {"this_property": ["HSE06 single point with band energies (24 atoms, 36 k-points, bands at 5 k-points, spin-polarised): 3.6 min on 16 vCPUs (AMD EPYC).", "r²SCAN single point with independent-particle optics, 2 runs (24 atoms, 96 k-points, spin-polarised): 71 s (1 k-point for the optics, 74 empty bands) and 25 min (135 empty bands) on 16 vCPUs (AMD EPYC).", "Together these used 8.0 vCPU-hours."]}}